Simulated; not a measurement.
{"formula": "Ba4Y2Cu6O13", "space_group": "Pmmm", "property": "lattice thermal conductivity", "of": {"temperature_K": 300}, "method": {"name": "the phonons' Boltzmann equation with three-phonon, four-phonon and isotope scattering but none by electrons or spins, and wave-like tunnelling between branches, on forces from r²SCAN", "program": "The DFT code, phono3py 4.13 and FourPhonon 1.3, with our own scripts for the force constants", "known_error": "In our test on six metals, against the lattice's part in published calculations that have the electrons' scattering, three came within 15% and three were about 2 to 4 times too high, and four carbides and nitrides that we checked for their high values were 4 to 9 times too high."}, "notes": ["The crystal is taken as perfectly ordered, and any mixing of its elements on one kind of site, as in a solid solution, would usually lower the conductivity, and greatly if their masses differ widely.", "The conductivity is a mean over directions, for the perfect lattice as it is at 0 K, whether or not that survives to this temperature.", "The force constants were fitted to the forces in 28 randomly displaced supercells, without the long-range forces of Born charges, which need a gap.", "The forces are those of the antiferromagnetic state that was calculated, at 0 K. Heat that the spins carry is left out, and so is their scattering of phonons. That scattering would lower the lattice's part, above all where the spins are disordered.", "In r²SCAN the crystal has no gap, or one of under 0.1 eV. Heat that electrons carry, which is most of a good metal's, is left out, and so is their scattering of phonons. In our test, InAs, InSb and black phosphorus, whose calculated gaps are under 0.1 eV, came within 13% of their measured conductivities. Cu, TiC and θ-TaN came within 15% of the lattice's part in published calculations that have that scattering, but W was 4 times as high. Al was about 2 to 3.5 times as high as published even without it. TiN, HfN, TaC and NbC, which were checked for their high values, were 4 to 9 times as high as published lattice parts.", "The strongest bonds set the cubic forces' share, which says little of a loosely held atom.", "The carriers' medians are weighted by the heat that each mode carries, and that of the free path needn't be the product of the other two. These medians follow whichever modes still carry the heat, so more scattering can raise them.", "The carriers' speed along a direction is only its part that way, and the figures that name no direction are of the mean.", "Branches are counted from the lowest at each wavevector.", "The phonons' mesh has 231 wavevectors, and a listed mode's share of the heat is that of all its equivalent wavevectors together. The modes nearest Γ also stand for the longer waves that the mesh misses, so their shares, and those of the lowest frequencies, depend on the mesh.", "Tunnelling between branches is in the conductivity, and is left out of the shares of the heat and of the medians.", "The grains' walls are taken to scatter every phonon. The values by axis within one grain have the bulk crystal's tunnelling.", "An element's sites are numbered in the order in which the structure lists them.", "The heat capacity and the diffusivity too are the vibrations' alone.", "The supercells' electrons are smeared by 0.2 eV, which weakens any anomaly that comes from the Fermi surface.", "Wavevectors q are in the reciprocal axes of the conventional cell.", "The remaining notes are on the crystal's structure and ground state.", "r²SCAN binds monovalent Cu in oxides too weakly against divalent Cu and the metal, by about 0.1 eV for each Cu atom in our test against measurement. So it makes Cu₂O unstable against CuO and Cu, though the real one is stable.", "Without a U, r²SCAN can turn an insulating oxide or halide with moments into a metal.", "r²SCAN can give a metal moments that are too large, or that the real one lacks, and can choose the wrong order."], "caution": "Some of these results are doubtful; see the notes after them.", "values": {"conductivity_W_per_m_K": 2.6, "conductivity_by_axis_W_per_m_K": {"a": 3.7, "b": 3.0, "c": 1.2}, "isotopically_pure_conductivity_W_per_m_K": 2.7, "conductivity_in_100_nm_grains_W_per_m_K": 2.3, "conductivity_by_axis_within_one_100_nm_grain_W_per_m_K": {"a": 3.4, "b": 2.6, "c": 0.89}, "frequency_below_which_heat_is_carried_in_100_nm_grains_cm-1": {"50%": 110, "90%": 330}, "percent_of_heat_by_the_lowest_three_branches_in_100_nm_grains": 32, "lattice_thermal_diffusivity_mm2_per_s": 1.0, "isochoric_heat_capacity_MJ_per_m3_K": 2.54, "heat_carriers": {"median_free_path_nm": 4.6, "median_speed_km_per_s": 2.4, "median_lifetime_ps": 2.9, "percent_of_heat_capacity_that_carries_half_the_heat": 3.2}, "heat_carriers_along_the_best_direction": {"median_speed_km_per_s": 2.1, "median_lifetime_ps": 2.2, "percent_of_heat_capacity_that_carries_half_the_heat": 3.5}, "heat_carriers_along_the_worst_direction": {"median_speed_km_per_s": 1.9, "median_lifetime_ps": 7.4, "percent_of_heat_capacity_that_carries_half_the_heat": 0.12}, "frequency_below_which_heat_is_carried_cm-1": {"50%": 84, "90%": 309}, "percent_of_heat_by_frequency_cm-1": {"0 to 50": 31, "50 to 100": 24, "100 to 150": 9, "150 to 200": 11, "200 to 250": 10, "250 to 300": 5, "300 to 350": 3, "350 to 400": 1, "400 to 450": 1, "450 to 500": 3, "over 500": 2}, "percent_of_heat_by_branch": {"1": 11, "2": 20, "3": 9, "4": 3, "5": 6, "6": 1, "7 to 75": 50}, "modes_that_carry_the_most_heat": [{"branch": 3, "at": "q = (0, 1/7, 0)", "equivalent_wavevectors": 2, "frequency_cm-1": 36, "speed_km_per_s": 5.5, "lifetime_ps": 20, "percent_of_heat": 3.5}, {"branch": 2, "at": "q = (0, 0, 1/3)", "equivalent_wavevectors": 2, "frequency_cm-1": 26, "speed_km_per_s": 2.7, "lifetime_ps": 41, "percent_of_heat": 3.2}, {"branch": 2, "at": "q = (0, 1/7, 1/3)", "equivalent_wavevectors": 4, "frequency_cm-1": 34, "speed_km_per_s": 2.9, "lifetime_ps": 22, "percent_of_heat": 3.1}, {"branch": 2, "at": "q = (0, 1/7, 0)", "equivalent_wavevectors": 2, "frequency_cm-1": 23, "speed_km_per_s": 3.6, "lifetime_ps": 36, "percent_of_heat": 2.7}, {"branch": 5, "at": "q = (1/11, 0, 1/3)", "equivalent_wavevectors": 4, "frequency_cm-1": 60, "speed_km_per_s": 4.2, "lifetime_ps": 7.4, "percent_of_heat": 2.1}, {"branch": 2, "at": "q = (1/11, 0, 0)", "equivalent_wavevectors": 2, "frequency_cm-1": 29, "speed_km_per_s": 3.4, "lifetime_ps": 21, "percent_of_heat": 2.1}, {"branch": 5, "at": "q = (1/11, 1/7, 1/3)", "equivalent_wavevectors": 8, "frequency_cm-1": 67, "speed_km_per_s": 3.8, "lifetime_ps": 4.8, "percent_of_heat": 1.9}, {"branch": 3, "at": "q = (1/11, 0, 0)", "equivalent_wavevectors": 2, "frequency_cm-1": 47, "speed_km_per_s": 5.5, "lifetime_ps": 6.4, "percent_of_heat": 1.6}], "heat_capacity_weighted_anharmonic_linewidth_percent_of_frequency": 4.2, "that_linewidth_without_four_phonon_scattering_percent": 2.8, "cubic_forces_at_classical_thermal_displacements_percent_of_harmonic": 19, "four_phonon_percent_of_heat_carrying_phonons_scattering": 14, "tunnelling_percent_of_conductivity": 16}, "structure": {"cell": {"a": 3.867, "b": 7.659, "c": 11.747}, "sites": [["Ba", "4u", 0, 0.2436, 0.3119], ["Y", "2m", 0, 0.251, 0], ["Cu", "1d", 0.5, 0, 0.5], ["Cu", "1h", 0.5, 0.5, 0.5], ["Cu", "2s", 0.5, 0, 0.1399], ["Cu", "2t", 0.5, 0.5, 0.1404], ["O", "1c", 0, 0, 0.5], ["O", "2q", 0, 0, 0.122], ["O", "2r", 0, 0.5, 0.1218], ["O", "2s", 0.5, 0, 0.3413], ["O", "2t", 0.5, 0.5, 0.3491], ["O", "4v", 0.5, 0.2501, 0.1215]], "relaxed_in": "r²SCAN", "starting_structure": "a calculated one from the Materials Project"}, "ground_state": {"method": "r²SCAN", "program": "dft", "energy_above_hull_meV_per_atom": 4, "magnetic_order": "antiferromagnetic"}, "notes_on_the_results": {"notes": ["The conductivity would be 19% higher without four-phonon scattering, and 1% lower in the relaxation-time approximation.", "Our own correction for the longest sound waves, which phono3py's mesh samples poorly, gives 9% of the conductivity.", "Tunnelling isn't calculated again for the mean values without four-phonon scattering, with one isotope of each element and in grains, but is held at 0.42 W/(m K).", "By the fitted force constants, the lowest optical mode at Γ is 56 cm⁻¹, moving the atoms mostly along b, with 82% of its kinetic energy on Ba and 11% on O; and the lowest mode of the waves that double the cell, at q = (0, 0, 1/2), is 28 cm⁻¹, moving the atoms mostly along b, with 38% of its kinetic energy on Ba, 25% on Cu (13% on Cu3 and 13% on Cu4), 19% on Y and 17% on O. Under 40 cm⁻¹ the fit can be off by tens of cm⁻¹, and can hide a weak instability.", "At 300 K its phonons are strongly damped. Heat then also shifts their frequencies, which is left out, and can change the value by a third or more.", "A separate calculation of its harmonic spectrum, by frozen waves, found no imaginary mode at its own wavevectors.", "The remaining notes are on the crystal's structure and ground state.", "Learned potentials relaxed some other structures of this formula and put them higher, and DFT didn't calculate them, so one may still be lower."]}, "run_times": {"this_property": ["Drawing of randomly displaced supercells: 4 s on 4 vCPUs (AMD EPYC).", "r²SCAN single point, 22 runs (spin-polarised): from 5.2 min (200 atoms, 16 k-points) to 33 min (250 atoms, 18 k-points) on 32 vCPUs, summing to 3.9 h.", "r²SCAN single point, 10 runs (spin-polarised): from 6.4 min (150 atoms, 16 k-points) to 14 min (150 atoms, 18 k-points) on 16 vCPUs (AMD EPYC), summing to 1.7 h.", "phono3py and FourPhonon, phonon Boltzmann transport with three-phonon scattering and randomly sampled four-phonon processes, after a fit of force constants to given forces (25 atoms, 231 three-phonon q-points): 5.7 min on 16 vCPUs (Intel Xeon).", "Together these used 154 vCPU-hours."]}}